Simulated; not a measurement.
{"what": "Modifying a surface, as before an etch: added O, on bare diamond(100), with symmetric dimers (2×1)", "coverage": "1 O atom in the cell, which is 1.0 per nm², or 1/16 for each (1×1) cell of the unreconstructed face", "series": "The coverage changes, through 1, 4, 8, 16 and 24 in the cell.", "method": "Plane-wave PAW DFT in our DFT code, with a smooth cutoff centred on 570 eV, a Γ-centred 3×3 mesh, a dipole correction, and Gaussian smearing of 0.02 eV, extrapolated to zero. Slabs and gases were relaxed in r²SCAN+rVV10. RPBE, rev-vdW-DF2 and HSE06 are single points on the r²SCAN+rVV10 structures and lattice, and of those only rev-vdW-DF2 has dispersion. The cell keeps the untreated lattice, so a modified layer can be strained. Energies have no zero-point, thermal or spin–orbit terms, and none is a barrier. Each slab's energy had a search for lower electronic states, spin-polarised ones included (a lighter one in HSE06). Each gas is the lowest of a few shapes, in each functional's own lowest spin, which needn't be the measured ground state.", "starting_surface": "C₁₂₈H₁₆, over 101.2 Å². The slab was cut from the bulk crystal, with 8 atomic layers and a back of H-ended dimers. The lowest 3 layers and their H are held. In r²SCAN+rVV10 this slab is slightly lower with weak magnetic moments, which may be an artefact of the functional.", "search": "Basin hopping with short anneals, on the learned potentials PET-MAD-XS and PET-MAD-S (1.6), which have no spin, tried 3,916 structures, with the added atoms on the surface, in its bonds and beneath it. The surface's own atoms could move, but none was added or lost. A structure didn't count if a molecule had come off, if two like added atoms had bonded, if one lay among the held atoms, or if it stood over 6 Å above the starting top. DFT calculated 2 of them and relaxed 2, with PET-MAD-S choosing the optimiser's steps. The lowest in this cell needn't be the real surface's form, nor one that it can reach.", "known_errors": "This kind's check against measurements passed for structures, and missed for energies and levels. In r²SCAN+rVV10, 25 bond lengths of adatoms on metals, Si and Ge were off by a mean 1.3% (0.03 Å), and the commonest site was right in all 30 layers, though for I on Ni(100) the lowest structure was a rebuilt one, and not the measured overlayer. It overbound H, O, Cl and I on metals by a mean 12% of the bond to the free atom (0.41 eV in 14 cases, against a mark of 8%), and by 28% in the four with a halogen. On those 14, rev-vdW-DF2 erred by 12% and RPBE by 5%. They take the lowest calculated coverage, which can be below the measured one. In r²SCAN+rVV10, eight changes of a work function, ionisation energy or electron affinity were off by a mean 38% (0.51 eV, against a mark of 25%), and 11 of 12 measured signs were right. The largest error was 87% (2.6 eV), for O on diamond, where the search found a rebuilt layer that the real surface needn't have. No binding energy was checked on a semiconductor. Against nine measured enthalpies of reactions among main-group gases, the bare electronic energies were off by a mean 2% (0.16 eV) in r²SCAN+rVV10, 8% in RPBE, 5% in rev-vdW-DF2 and 2% in HSE06. Against four of tungsten's fluorides, which also lack spin–orbit coupling, r²SCAN+rVV10 overbound by a mean 7% (0.9 eV). Removal energies haven't been checked against measurements, and aren't etch rates. They can jump by several eV between coverages, with how well the hole heals. Of about 1,600 whose remaining atoms another calculation also reached, a fifth were over 10% lower with the rest in its lowest known form. RPBE's removal energies can be far below the others'. In one test each on Si, TiN and HfO₂, relaxing the slabs in RPBE at its own volume raised them by 1, 5 and 19% (up to 0.65 eV), which closed under a fifth of that difference. A second search, twice as hard and from another seed, ended over 0.05 eV a cell above or below the first in 3 of 78 plain overlayers, and in 33 of 76 rebuilt layers. Those 33 differed by a median 3% of the mean reaction energy (0.04 eV), and four by over 10%. On the same structures and one k-point, VASP differed from our DFT code by a mean 0.7% in both 173 reaction energies (0.01 eV) and 100 removal energies (0.03 eV).", "lowest_structure_in_r²SCAN+rVV10": "The added atoms lie on the surface, and break none of its back bonds.", "reaction_energies_eV (negative is downhill)": [{"reaction": "1/2 O₂(g) → O(surface)", "mean_from_the_starting_surface": {"r²SCAN+rVV10": -2.26, "RPBE": -1.9, "rev-vdW-DF2": -2.2, "HSE06": -2.29}, "methods_on_its_sign": "they agree"}, {"reaction": "O(g) → O(surface)", "mean_from_the_starting_surface": {"r²SCAN+rVV10": -5.1, "RPBE": -4.8, "rev-vdW-DF2": -5.28, "HSE06": -5.0}, "methods_on_its_sign": "they agree"}, {"reaction": "H₂O(g) → O(surface) + H₂(g)", "mean_from_the_starting_surface": {"r²SCAN+rVV10": 0.22, "RPBE": 0.46, "rev-vdW-DF2": 0.22, "HSE06": 0.33}, "methods_on_its_sign": "they agree"}], "taking_off_an_atom": {"about": "The energy to take one atom of the surface into the gas, alone or with ligands from within 5 Å. PET-MAD-S ranked up to 12 unlike atoms that have enough within that reach, mostly with only their own and the nearest others, and DFT relaxed what the easiest of those left behind. That had no further search, so each value is an upper bound on its reaction's energy in this cell. A lone atom was taken from a modified site. Bonds and moves are net changes, since a like atom can drop into the hole. Only these products were tried.", "from_this_surface": [{"leaves_as": "C(g)", "its_unpaired_electrons_in_r²SCAN+rVV10": 2, "energy_eV": {"r²SCAN+rVV10": 7.14, "RPBE": 6.88, "rev-vdW-DF2": 7.53, "HSE06": 7.55}, "methods_on_the_sign": "they agree", "bonds_cut": {"C–C": 3, "C–O": 1}, "atoms_tried": 1, "largest_move_of_the_rest_Å": 1.27, "doubts": ["Some of these results are doubtful; see the notes after them."], "notes_on_the_results": {"doubts": ["In r²SCAN+rVV10 the program warned of: unconfirmed state.", "In RPBE the program warned of: unconfirmed state.", "In rev-vdW-DF2 the program warned of: unconfirmed state."]}}, {"leaves_as": "CO(g)", "its_unpaired_electrons_in_r²SCAN+rVV10": 0, "energy_eV": {"r²SCAN+rVV10": 3.85, "RPBE": 3.35, "rev-vdW-DF2": 4.18, "HSE06": 4.23}, "methods_on_the_sign": "they agree", "bonds_cut": {"C–C": 3, "C–O": 1}, "its_ligands": "It had 1 of its 1 ligand already.", "atoms_tried": 4, "largest_move_of_the_rest_Å": 0.5, "doubts": ["Some of these results are doubtful; see the notes after them."], "notes_on_the_results": {"doubts": ["In r²SCAN+rVV10 the program warned of: unconfirmed state.", "In RPBE the program warned of: unconfirmed state.", "In rev-vdW-DF2 the program warned of: unconfirmed state."]}}], "from_the_starting_surface": [{"leaves_as": "C(g)", "its_unpaired_electrons_in_r²SCAN+rVV10": 2, "energy_eV": {"r²SCAN+rVV10": 9.87, "RPBE": 9.75, "rev-vdW-DF2": 10.45, "HSE06": 10.34}, "methods_on_the_sign": "they agree", "bonds_cut": {"C–C": 3}, "atoms_tried": 3, "largest_move_of_the_rest_Å": 0.55, "doubts": ["Some of these results are doubtful; see the notes after them."], "notes_on_the_results": {"doubts": ["In r²SCAN+rVV10 the program warned of: unconfirmed state.", "In RPBE the program warned of: unconfirmed state.", "In rev-vdW-DF2 the program warned of: unconfirmed state."]}}]}, "the_modified_layer": {"about": "All in r²SCAN+rVV10, as means over each group. For the surface's own atoms, two numbers are the values before and after the modification. Bonds are judged by distance. A back bond joins two of the starting surface's atoms, other than H and terminal groups, and counts as broken once it's 25% longer or another atom has gone into it. ICOHP (more negative for a stronger covalent bond, and not a bond energy) and the bond order ICOBI come from our DFT code's own, still provisional projection, and compare only between bonds of the same elements. Bader's charges are left out where their basins are in doubt. Löwdin's depend on the projection, and show only trends.", "added_atoms": [{"atoms": "1 O, bonded to 2 C", "height_over_those_Å": 1.22, "Bader_charge_e": -0.89, "Löwdin_charge_e": -0.29, "O–C": {"length_Å": 1.427, "ICOHP_eV": -10.51, "ICOBI": 0.94}}], "lowest_and_highest_added_atom_over_the_starting_top_Å": [1.25, 1.25], "mean_distance_to_the_nearest_like_added_atom_Å": {"O": 10.06}, "the_surface's_atoms": [{"atoms": "2 C, bonded to 1 O of the added atoms", "rise_Å": 0.04, "Bader_charge_e": [-0.04, 0.39], "change_of_Löwdin_charge_e": 0.21, "size_of_the_Hirshfeld_moment_μB": [0.26, 0.01], "back_bonds_an_atom": {"before": 3.0, "kept": 3.0}, "kept_back_bonds": {"to": "C", "length_Å": [1.469, 1.508], "ICOHP_eV": [-12.84, -10.59], "ICOBI": [1.185, 0.927]}}], "broken_back_bonds_in_the_cell": 0, "the_cell's_net_and_summed_absolute_moments_μB": {"before": [0.0, 4.2], "after": [0.0, 3.9]}}, "levels_eV": {"about": "The edges are the highest filled and lowest empty levels on the mesh, from the vacuum over the top face. The whole slab's are often states of its untreated back. They are a thin slab's, which may be surface states, and aren't the bulk's ionisation energy or electron affinity.", "edges": {"r²SCAN+rVV10": {"before": {"whole_slab": [-5.97, -4.09]}, "after": {"whole_slab": [-6.1, -4.21]}}, "HSE06": {"before": {"whole_slab": [-6.35, -3.8]}, "after": {"whole_slab": [-6.5, -3.91]}}}, "rise_of_the_vacuum_level_over_the_held_atoms'_potential": {"r²SCAN+rVV10": 0.12, "RPBE": 0.1, "rev-vdW-DF2": 0.11, "HSE06": 0.13}}, "other_structures": {"others_that_r²SCAN+rVV10_relaxed_to_within_0.01_to_0.2_eV_a_cell": 0, "some_with_other_sites_or_bonds (which needn't be the next lowest)": [{"r²SCAN+rVV10_energy_above_this_one_eV_a_cell": 0.38, "added_atoms": "1 O bonded to 1 C. Broken bonds of the surface's own: 2."}]}, "structure": {"about": "Relaxed in r²SCAN+rVV10, in Cartesian Å, and without its 64 deepest atoms.", "cell": [[10.062, 0.0, 0.0], [0.0, 10.062, 0.0], [0.0, 0.0, 27.0]], "added": ["O 0.00 2.52 10.27"], "others": ["C 0.00 3.28 9.07", "C 0.00 1.79 9.05", "C 5.03 3.24 9.03", "C 5.03 8.27 9.03", "C 7.55 3.24 9.03", "C 2.52 3.24 9.03", "C 7.55 8.27 9.03", "C 2.52 8.27 9.03", "C 0.00 8.27 9.03", "C 5.03 1.84 9.01", "C 5.03 6.87 9.01", "C 7.55 1.84 9.01", "C 2.52 1.84 9.01", "C 7.55 6.87 9.01", "C 2.52 6.87 9.01", "C 0.00 6.87 9.01", "C 6.29 3.71 8.35", "C 3.77 3.71 8.35", "C 6.29 8.74 8.35", "C 3.77 8.74 8.35", "C 8.80 8.74 8.35", "C 1.26 8.74 8.35", "C 8.80 3.71 8.35", "C 1.27 3.71 8.35", "C 6.29 1.37 8.33", "C 3.77 1.37 8.33", "C 6.29 6.41 8.33", "C 3.77 6.41 8.33", "C 8.80 6.41 8.32", "C 1.26 6.41 8.32", "C 8.80 1.37 8.32", "C 1.26 1.37 8.32", "C 6.29 5.04 7.54", "C 3.77 5.04 7.54", "C 6.29 0.01 7.54", "C 3.77 0.01 7.54", "C 8.80 5.05 7.53", "C 1.26 5.05 7.53", "C 8.80 0.01 7.53", "C 1.26 0.01 7.53", "C 8.81 2.57 7.29", "C 1.25 2.57 7.29", "C 6.29 2.57 7.28", "C 3.77 2.57 7.28", "C 6.29 7.60 7.28", "C 3.77 7.60 7.28", "C 8.80 7.60 7.28", "C 1.26 7.60 7.28", "C 5.03 5.04 6.60", "C 5.03 0.01 6.60", "C 0.00 5.04 6.60", "C 7.55 5.05 6.60", "C 2.52 5.05 6.60", "C 0.00 0.01 6.60", "C 7.55 0.01 6.60", "C 2.52 0.01 6.60", "C 7.55 2.56 6.44", "C 2.51 2.56 6.44", "C 0.00 2.56 6.44", "C 5.03 2.56 6.44", "C 5.03 7.59 6.44", "C 0.00 7.59 6.44", "C 7.55 7.59 6.44", "C 2.52 7.59 6.44", "C 7.55 1.26 5.68", "C 2.52 1.26 5.68", "C 0.00 1.26 5.68", "C 5.03 6.29 5.68", "C 5.03 1.26 5.68", "C 0.00 6.29 5.68", "C 7.55 6.29 5.68", "C 2.52 6.29 5.68", "C 7.55 3.82 5.57", "C 2.52 3.82 5.57", "C 0.00 3.82 5.57", "C 5.03 3.82 5.57", "C 5.03 8.85 5.57", "C 0.00 8.85 5.56", "C 7.55 8.85 5.56", "C 2.52 8.85 5.56"]}, "run_times": ["r²SCAN+rVV10 relaxation of the starting surface in our DFT code, with other functionals' single points (144 atoms): 2,129 s on 16 vCPUs (AMD EPYC).", "r²SCAN+rVV10 relaxations of a gas in our DFT code, with other functionals' single points, 6 runs (1 to 3 atoms): 29 to 800 s each on 8 vCPUs (AMD EPYC).", "relaxations with the treatment undone, on the learned potential PET-MAD-S (1.6): 31 s on 16 vCPUs (Intel Xeon 6975P-C).", "r²SCAN+rVV10 relaxations of the surfaces that products leave behind, in our DFT code, with other functionals' single points, 2 runs (143 atoms): 2,890 to 5,867 s each on 16 vCPUs (AMD EPYC).", "HSE06 single points in our DFT code, from r²SCAN+rVV10's states (143 atoms): 88 s on one H200.", "basin hopping on the learned potentials PET-MAD-XS and PET-MAD-S (1.6), 2 runs (145 atoms): 1,494 to 1,639 s each on 16 vCPUs (AMD EPYC, Intel Xeon).", "r²SCAN+rVV10 relaxations of a coverage's candidates in our DFT code, with other functionals' single points (145 atoms): 2,710 s on 16 vCPUs (AMD EPYC).", "HSE06 single points in our DFT code, from r²SCAN+rVV10's states (144 atoms): 137 s on one H100."]}